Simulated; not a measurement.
{"formula": "LiPtIO6", "space_group": "P-31c", "property": "orbital make-up of the electronic states", "method": {"name": "r²SCAN, with Löwdin's projections of the states", "program": "our DFT code", "known_error": "In our tests on 61 crystals, our DFT code and VASP agreed within 0.05 eV on a centre and 1 point on a share nine times in ten, but another choice of orbitals often changes a share by 10 to 60% of itself, and typically moves a centre by 0.1 eV, or by 0.3 for an early metal's d and 0.7 for a metal's p."}, "notes": ["Our DFT code projects the states on free atoms' orbitals, made orthogonal by Löwdin's method, and our own script averages over energy, so counts and shares are approximate.", "A shell's centre is the mean energy of the middle 80% of its filled states, over all its element's atoms, and its marks are the means around their 10% and 90% points. Its count includes its share of the bonds, so a formally empty shell has one too.", "What a shell has below the lowest energy that is counted, as in the 2s bands of N, O and F, is left out, so its count can be short.", "Energies are from the valence-band top, and states are counted down to −12 eV. A shell may have gaps between its marks, so its centre is a mean and needn't be a level. Weight in a distant band can pull a mark far out, and the centre too.", "The shares of the highest filled and the lowest empty state are means over any states that are degenerate with them. Those within 0.3 eV can differ, since a flatter band nearby can outweigh that state.", "The rest of the states lies in shells that aren't named, such as most elements' outer s, or in no orbital, as between the atoms. Most metals' empty p shells aren't projected on, so their neighbours' counts and shares take in part of that weight.", "These states are calculated without spin–orbit coupling, which would split I 5p and Pt 5d.", "The remaining notes are on the crystal's structure and ground state.", "In our tests on compounds of Rh, Ir, Pd, Pt or Au with oxygen or a halogen, the gap in r²SCAN was typically 30 to 50% narrower than HSE06's, which may itself be too wide."], "values": {"filled_shells": {"Pt 5d": {"electrons_per_atom": 7.6, "centre_eV": -3.62, "lower_mark_eV": -7.0, "upper_mark_eV": -0.3}, "I 5p": {"electrons_per_atom": 1.5, "centre_eV": -6.91, "lower_mark_eV": -7.8, "upper_mark_eV": -3.4}, "O 2p": {"electrons_per_atom": 4.9, "centre_eV": -3.38, "lower_mark_eV": -6.9, "upper_mark_eV": -0.9}}, "shares_within_0.3_eV_of_the_valence_band_top_percent": {"O 2p": 64, "Pt 5d": 33, "I 5p": 1, "the rest": 2}, "shares_within_0.3_eV_of_the_conduction_band_bottom_percent": {"O 2p": 46, "Pt 5d": 30, "I 5p": 4, "the rest": 21}, "shares_of_the_highest_filled_state_percent": {"O 2p": 67, "Pt 5d": 31, "I 5p": 1, "the rest": 1}, "shares_of_the_lowest_empty_state_percent": {"O 2p": 43, "Pt 5d": 33, "I 5p": 5, "the rest": 20}}, "structure": {"cell": {"a": 5.131, "c": 9.262}, "sites": [["Li", "2b", 0, 0, 0], ["Pt", "2c", "1/3", "2/3", 0.25], ["I", "2d", "2/3", "1/3", 0.25], ["O", "12i", 0.0142, 0.3647, 0.6367]], "relaxed_in": "r²SCAN", "starting_structure": "a calculated one from the Alexandria database"}, "ground_state": {"method": "r²SCAN", "program": "our DFT code", "energy_above_hull_meV_per_atom": 19, "magnetic_order": "none"}, "run_times": {"this_property": ["Our DFT code, r²SCAN single point with density of states (18 atoms, 108 k-points, 1,014-point k-mesh for the density of states): 23 s on 16 vCPUs (Intel Xeon)."]}}